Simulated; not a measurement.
{"formula": "Cs3Bi2F9", "space_group": "P321", "property": "electric field gradients and quadrupole couplings", "method": {"name": "r²SCAN", "program": "dft", "known_error": "In our tests on 74 crystals, 83 quadrupole couplings of various elements lay typically 10% from the measured ones, and within 25% four times in five, though small ones can be far off."}, "notes": ["The gradients are for atoms at rest. Vzz is the tensor's principal value of largest size. A coupling is the size of eQVzz/h, for the isotope's tabulated quadrupole moment Q (Stone, IAEA, INDC(NDS)-0833, 2021, and for Bi arXiv:2503.19488). A site's number counts its element's sites in the structure's order. The gradients are calculated with harder PAW data than usual, which can change the gradients at elements other than Bi by about a tenth.", "Spin–orbit coupling is left out, which can move the gradients at and beside Bi. In our tests it moved some heavy elements' by next to nothing, and Bi's in Bi₂Se₃ by over half.", "The remaining notes are on the crystal's structure and ground state.", "Without spin–orbit coupling, the gap in r²SCAN of a compound of Pb, Bi or Po can be far wider than the real one, as it is in PbTe and Bi₂Te₃.", "With spin–orbit coupling a gap in r²SCAN is usually too narrow, so it needn't be nearer the real one than the gap without."], "structure": {"cell": {"a": 7.107, "c": 8.028}, "sites": [["Cs", "1a", 0, 0, 0], ["Cs", "2d", "1/3", "2/3", 0.3727], ["Bi", "2d", "1/3", "2/3", 0.8653], ["F", "3e", 0.4095, 0, 0], ["F", "6g", 0.124, 0.7148, 0.7021]], "relaxed_in": "r²SCAN", "starting_structure": "a calculated one, made by putting other elements into a structure from the Materials Project or the Crystallography Open Database and relaxing it with the learned potential PET-OMat"}, "values": {"sites": {"Cs1": {"Vzz_1e21_V_per_m2": 5.46, "asymmetry": 0.0, "isotope": "133Cs", "quadrupole_coupling_size_MHz": 0.453, "highest_NQR_line_MHz": 0.097}, "Cs2": {"Vzz_1e21_V_per_m2": 2.17, "asymmetry": 0.0, "isotope": "133Cs", "quadrupole_coupling_size_MHz": 0.18, "highest_NQR_line_MHz": 0.039}, "Bi": {"Vzz_1e21_V_per_m2": -25.4, "asymmetry": 0.0, "Vzz_axis": "along c", "isotope": "209Bi", "quadrupole_coupling_size_MHz": 259, "highest_NQR_line_MHz": 43.2}, "F1": {"Vzz_1e21_V_per_m2": 4.37, "asymmetry": 0.07}, "F2": {"Vzz_1e21_V_per_m2": 7.35, "asymmetry": 0.1}}}, "ground_state": {"method": "r²SCAN", "program": "dft", "energy_above_hull_meV_per_atom": 37, "magnetic_order": "none"}, "notes_on_the_results": {"notes": ["By Löwdin's projections, Bi's p orbital along the axis of Vzz holds 0.49 electrons, and the two across it 0.42 each on average. These counts move charge from anions to cations, so they compare only between sites with like neighbours, and to about 0.03 electron. In our tests an imbalance of under 0.2 electron followed the gradient poorly."]}, "run_times": {"this_property": ["r²SCAN single point with electric field gradients (14 atoms, 135 k-points, 800 eV cutoff): 2.1 min on 4 vCPUs (Intel Xeon).", "r²SCAN single point (14 atoms, 135 k-points): 29 s on 4 vCPUs (Intel Xeon).", "Together these used 10 vCPU-minutes."]}}